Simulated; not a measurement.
{"film": "amorphous In–Ga–Zn oxide (In:Ga:Zn = 1:3:6)", "defect": "an oxygen vacancy", "method": "Plane-wave PAW DFT in VASP 6.6.1, with the potentials In_d, Ga_d_GW, Zn, O and H, at 450 eV, in a periodic amorphous cell of about 72 metal atoms, made self-consistent at the one k-point (¼, ¼, ¼). Each run begins with a rough one in PBEsol, which in a charged cell gives a BRMIX warning, as it starts from neutral atoms. Every run is a single point at a structure that r²SCAN relaxed in our DFT code, in a cell that a learned potential had quenched. A defect's structure is a minimum from a search about one site. It needn't be the lowest there, nor its charge the stable one. The cell has one defect for about 100 O, and a uniform background cancels any charge. Its O are matched to the perfect film's by the least movement, which also names any vacant site, and a distance from the defect is from the nearest of that site and its H. r²SCAN and LAK are meta-GGAs, and HSE06 is a screened hybrid. A shift is a core electron's binding energy, as XPS sees it, less its element's mean in the perfect cell. An initial-state shift has no hole, and is that of the depth of r²SCAN's 1s level, for the metals too. A shift with the hole comes from the cost in total energy of taking an electron from one atom's O 1s, In 3d, Ga 2p or Zn 2p shell and out of the cell, while the valence electrons relax, without spin, and the atoms and the other core electrons are held. That cost less the 1s level's depth is set against its mean over eight O, or two atoms of that metal, drawn at random from the perfect cell, and the difference is added to the initial-state shift. A defect's cell is aligned with the perfect one on the levels of the half of the atoms that lie furthest from the defect. The atoms described are any hydroxyl's O, the nearest metal to any H on metal and, where electrons are trapped, the nearby metal or pair of metals whose spheres gain most s electrons in r²SCAN. Beside an H, those must also match the metals that hold the electrons in our DFT code. If that leaves no O or no metal, the most changed one is added, which is that within 4 Å whose 1s level the defect moves most, up or down. In, Ga and Zn count as bonded to O within 2.65, 2.35 and 2.5 Å, and to H within 2.45, 2.2 and 2.25, and H to O within 1.3.", "film's_making": "The film is modelled by 8 cubic, periodic and stoichiometric cells of 154 atoms, with no surface and no hydrogen of their own. A learned potential cooled each from a melt, at 10 K/ps from 1,900 to 700 K, at no pressure. r²SCAN relaxed the cells to zero pressure, though a cube keeps a shear stress of about 1 GPa, and aged them: it put a vacancy (neutral, and +2) or a proton at each O, or a hydride beside each metal atom, relaxed, undid that and relaxed again, and kept any form that was over 0.04 eV lower with no O–O or metal–metal bond. A wider search can still find lower ones. A sputtered or ALD film isn't made so, and its structure may differ.", "known_errors": "An initial-state shift can have the wrong sign beside a defect: in our first 450 or so defects, r²SCAN's hole added 0.4 to 1.0 eV at a hydroxyl, and took 0.3 to 1.0 eV from a metal with trapped electrons, 0.2 ± 0.1 from a hydride's metal and 0.1 ± 0.2 from an O beside a vacancy. Beside a charged defect that was alone, with no free carriers, the shifts would be roughly 0.2 eV higher for each positive charge and lower for each negative one, which can be 100% of them, and that isn't added. The few drawn atoms leave the zero of the shifts with a hole unsure by about 0.04 eV, or 8% of a shift of 0.5 eV. In five defects' cells, a cutoff of 600 eV or four k-points moved r²SCAN's shifts by at most 0.01 eV, or 2% of their mean size. Between gases, such shifts were within about 5% of those of PySCF with all electrons, though each metal had only two or three gases. No larger cell was tried, and no second code has repeated a film.", "lab_check": "Against hydroxyls' measured O 1s shifts in eight crystalline hydroxides and oxyhydroxides, r²SCAN's were 14% (0.16 eV) off on average, mostly too small, which passes our bar of 25%. LAK's and HSE06's were 12% off. In amorphous InGaZnO₄, ZnGa₂O₄ and ZnAl₂O₄, seven separations of O 1s from a metal's line, less the same in that metal's own oxide, were 92% (0.23 eV) off in r²SCAN, which misses that bar, though the sources themselves scatter by 0.1 to 0.3 eV. The shifts of metal–metal bonds in GaSe and InSe had the right sign and were 33% too small, but are too few for a test. No shift at a vacancy or a hydride was checked.", "series": "XPS shifts: oxygen vacancies in amorphous In–Ga–Zn oxide (In:Ga:Zn = 1:3:6)", "cell": {"name": "cell 7, site 73", "atoms_with_no_defect": "In7 Ga21 Zn42 O84", "side_Å": 12.59, "film's_density_g/cm³": 5.44}, "charge": "+2", "metals_about_the_vacant_site_in_the_perfect_film": "Zn4", "atoms_within_4_Å_of_the_defect_or_described_below,_by_their_numbers_in_this_cell,_xyz_in_Å": "the vacant site: 0.00 0.00 0.00; Zn 38: 0.71 -0.49 2.22; O 138: 1.95 0.88 1.43; Zn 56: 1.89 2.10 -0.11; Zn 64: -2.87 0.01 -0.76; O 113: -2.15 -1.78 -1.16; O 110: -2.69 1.16 0.96; Zn 36: 2.94 -0.66 0.70; O 119: 2.65 -1.54 -0.96; O 125: -0.60 0.75 -3.10; O 117: -0.70 0.12 3.16; O 70: 2.10 1.66 -2.03; O 135: 2.03 -1.84 2.17; Ga 18: -2.45 0.33 2.59; O 86: 0.97 3.47 0.81; Zn 46: 2.94 -0.17 -2.24; O 95: -2.93 1.61 -1.83; Ga 10: -1.19 -2.73 -2.43; O 126: 0.79 -3.77 0.17; Ga 14: -1.53 2.31 -2.85", "about_this_form": ["The film doesn't go back once this defect is undone, so its changes include a lasting rearrangement."], "atoms": [{"line": "O 1s of atom 138", "is": "the most changed O within 4 Å", "neighbours_(and_how_many_O_each_metal_has)": "Ga at 1.94 Å (4 O), Zn at 1.96 Å (4 O), Zn at 1.97 Å (4 O), Zn at 2.01 Å (3 O)", "from_the_defect_Å": 2.57, "in_the_perfect_film": "Ga at 1.87 Å (4 O), Zn at 1.96 Å (4 O), Zn at 2.03 Å (4 O), Zn at 2.04 Å (4 O)", "moved_from_there_Å": 0.22, "initial-state_shift_in_r²SCAN_eV": 0.84, "of_which_the_change_from_the_perfect_film_eV": 0.57, "shift_with_the_hole_eV": {"r²SCAN": 0.8, "LAK": 0.8, "HSE06": 0.85}}, {"line": "Zn 2p of atom 38", "is": "the most changed metal within 4 Å", "neighbours": "O at 1.81, 1.89 and 2.01 Å; nearest metal Zn at 2.70 Å", "from_the_defect_Å": 2.38, "in_the_perfect_film": "O at 1.90, 1.98, 2.03 and 2.04 Å; nearest metal Zn at 2.69 Å", "moved_from_there_Å": 0.41, "initial-state_shift_in_r²SCAN_eV": 1.48, "of_which_the_change_from_the_perfect_film_eV": 1.03, "shift_with_the_hole_eV": {"r²SCAN": 1.35, "LAK": 1.34, "HSE06": 1.42}}], "other_atoms_within_4_Å": {"columns": "the atom (and its neighbours), its distance from the defect in Å, its initial-state shift in r²SCAN, and the change in that from the perfect film, in eV", "rows": ["Zn 56 (4 O) 2.82 0.58 0.33", "Zn 64 (4 O) 2.96 0.66 0.35", "O 113 (Ga2Zn) 3.02 0.37 0.10", "O 110 (Ga2Zn) 3.08 0.62 0.17", "Zn 36 (4 O) 3.09 0.57 0.27", "O 119 (Zn3) 3.21 -0.26 0.22", "O 125 (GaZn2) 3.24 -0.41 -0.16", "O 117 (GaZn2, was GaZn3) 3.24 0.60 -0.13", "O 70 (GaZn3) 3.36 0.52 0.16", "O 135 (GaZn3) 3.50 0.91 0.48", "Ga 18 (4 O) 3.58 0.19 -0.14", "O 86 (InZn2) 3.69 -0.14 0.23", "Zn 46 (4 O) 3.70 0.13 0.13", "O 95 (Ga2Zn) 3.81 0.44 0.02", "Ga 10 (4 O) 3.85 0.29 0.02", "O 126 (Ga2Zn) 3.86 0.06 0.15", "Ga 14 (4 O) 3.97 -0.30 -0.03"]}, "initial-state_shifts_in_r²SCAN_of_the_cell's_83_O": {"mean_change_from_the_perfect_film_of_the_11_within_4_Å_eV": 0.16, "greatest_eV": {"here": 0.91, "at_the_same_sites_in_the_perfect_film": 0.74}, "number_over_+0.8_eV": {"here": 3, "at_the_same_sites_in_the_perfect_film": 0}}, "rough_addition_to_the_shifts_beside_the_defect_if_it_were_alone,_with_no_background_or_free_carriers,_as_a_point_charge_in_the_film's_calculated_static_permittivity_eV": 0.46, "mean_seconds_for_one_hole_on_16_vCPUs,_with_the_last_two_starting_from_r²SCAN's_orbitals": {"the start in PBEsol": 226, "r²SCAN": 286, "LAK": 350, "HSE06": 2475}, "run_times": ["r²SCAN ground state, with core levels and field gradients, in VASP, 2 runs (153 to 154 atoms): 359 to 504 s each on 16 vCPUs (AMD EPYC, Intel Xeon).", "single points with a core hole in r²SCAN, then LAK, then HSE06, in VASP, 2 runs (153 atoms): 2,740 to 3,939 s each on 16 vCPUs (AMD EPYC, Intel Xeon).", "LAK ground state, with core levels and field gradients, in VASP (153 atoms): 484 s on 16 vCPUs (Intel Xeon).", "HSE06 ground state, with core levels and field gradients, in VASP (153 atoms): 2,194 s on 16 vCPUs (AMD EPYC)."]}